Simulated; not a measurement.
{"formula": "Sn6As2TeS3", "space_group": "C2/m", "property": "plasma frequency and Fermi velocity", "method": {"name": "r²SCAN+rVV10", "program": "The DFT code and BoltzTraP2 26.3.1", "known_error": "In our tests on 28 metals, its plasma frequencies missed the measured ones by 13% in the median and were mostly too high, most of all in the magnets Fe and FeSn, at 1.7 and 2.6 times the measured."}, "notes": ["BoltzTraP2 interpolated the bands from 1513 irreducible k-points. The sums over the Fermi surface are at 300 K, without spin–orbit coupling. The plasma frequency is Drude's, unscreened. All electrons are taken to have one mean free path λ, which isn't calculated. Correlations that make electrons heavier are left out."], "caution": "The crystal's structure or ground state is in some doubt; see the notes after the results.", "values": {"plasma_frequency_eV": 3.18, "rms_fermi_velocity_1e5_m_per_s": 5.11, "resistivity_times_mean_free_path_1e-16_ohm_m2": 26.6, "lowest_plasma_frequency_eV": 2.61, "highest_plasma_frequency_eV": 3.76, "resistivity_times_mean_free_path_along_best_axis_1e-16_ohm_m2": 20.2, "resistivity_times_mean_free_path_along_worst_axis_1e-16_ohm_m2": 37.8}, "structure": {"cell": {"a": 17.464, "b": 4.062, "c": 8.574, "beta": 97.46}, "sites": [["Sn", "4i", 0.165, 0, 0.568], ["Sn", "4i", 0.1912, 0, 0.0972], ["Sn", "4i", 0.4928, 0, 0.7331], ["As", "4i", 0.3255, 0, 0.689], ["Te", "2a", 0, 0, 0], ["S", "2c", 0, 0, 0.5], ["S", "4i", 0.353, 0, 0.2359]], "relaxed_in": "r²SCAN+rVV10", "starting_structure": "a calculated one from the Alexandria database"}, "ground_state": {"method": "r²SCAN+rVV10", "program": "dft", "energy_above_hull_meV_per_atom": 89, "magnetic_order": "none"}, "notes_on_the_results": {"notes": ["The plasma frequency is 3.76 eV normal to the bc plane, 3.06 along b and 2.61 along c, with a root mean square of 3.18. On their own k-mesh, these sums have 0.37 states per eV and atom at the Fermi level.", "The resistivity times λ is 20.2 × 10⁻¹⁶ Ω m² at 2° from the normal to the bc plane, 27.1 along b and 37.8 at 2° from c, with a harmonic mean of 26.6.", "The remaining notes are on the crystal's structure and ground state.", "The crystal's relaxation moved far from the starting structure."]}, "run_times": {"this_property": ["r²SCAN+rVV10 single point with band energies, 7 runs (12 atoms, 160 k-points): from 13 s (bands at 80 k-points) to 65 s (bands at 1,513 k-points) on 16 vCPUs, summing to 3.5 min.", "BoltzTraP2, band interpolation and Boltzmann transport, 4 runs (12 atoms): from 3 s (4 bands, 80 irreducible k-points) to 13 s (5 bands, 1,513 irreducible k-points) on 4 vCPUs (AMD EPYC), summing to 24 s.", "Together these used 58 vCPU-minutes."]}}